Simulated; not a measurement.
{"material": "amorphous SiO₂/largely crystalline HfO₂ with an oxide layer of 50% W and 50% Zr, at 10.9×10¹⁴ cations/cm²", "family": "thinner and thicker dipole layers between amorphous silica and largely crystalline hafnia", "design": {"dopant": "Zr", "codopant": "W", "share": 50, "cations": 12}, "added_cations_1e14_per_cm2": {"W": 5.44, "Zr": 5.44}, "method": "Learned potentials made this structure. NEP89 quenched the two films, and PET-MAD relaxed them, and then, with every mass set to 25 u, melted the middle of the stack at 5000 K, held it at 3200 K for 4.5 ps, cooled it to 1400 K in 9 ps and then to 100 K, and relaxed it. r²SCAN at 500 eV (PAW, Γ point, dipole correction) then relaxed it for up to 12 steps, towards 0.12 eV/Å. Atoms tagged 0 stayed where the potentials put them, and those tagged 2 moved as one body. The undoped stacks' and crystalline oxides' values were calculated beforehand in the DFT code, with the same PAW files. A threshold shift is the vacuum step of a blank, which is the same stack with a layer of HfO₂, less this stack's. The blank's layer has as many cations as this one. What HSE06 adds to the blank is taken from a blank with eight. No cell was tested for whether bonds still join the silica to the hafnia.", "check_against_measurements": "At this dose the method failed its check. With La, Al and Y, mean shifts from the blank were 0.37 V off, where predicting no shift gives 0.29, though the three came out in the measured order. From the stack with no layer, which wasn't the check's zero, they were 0.20 V off. The measured values were interpolated or scaled from other doses, and the other elements and quantities are unchecked at this one. No measured shift was compared for W. No measured shift was compared for Zr.", "limits": "There is no silicon channel, gate metal or fixed charge, and the layer was put at the interface by hand. The potentials have no explicit long-range electrostatics. PET-MAD's energies favour large dipoles more than r²SCAN's do, so it probably exaggerates differences between layers. The slab's free faces can set its gap. The melt's height is fixed by an assumed volume for each oxide, which the added thickness mostly repeats.", "note": "This is one small glass. Its step scatters from glass to glass by 0.6 to 1.2 V, depending on the layer, so only the mean of many is a prediction. A state's shares are as the DFT code divides it among the atoms, and another division would give other shares.", "zero_of_the_shifts": "The blank only adds HfO₂ to HfO₂, which should shift nothing, yet its vacuum step lies 0.41 ± 0.05 V from that of the stack with no layer, for an unknown cause. So the zero of these shifts is unsure by about that much, and those from the blank were mostly more negative than the measured ones. This layer's mean shift is negative from the blank and positive from the stack with no layer, so the calculation doesn't show which way it moves a threshold.", "threshold_shift_of_all_cells_V": {"mean": -0.16, "standard_error": 0.068, "cells": 128, "mean_from_the_stack_with_no_layer": 0.25}, "r2SCAN": {"vacuum_step_hafnia_less_silica_eV": -1.427, "slab_gap_eV": 3.446, "highest_filled_state_shares": {"O": 0.95, "Si": 0.0, "Hf": 0.02, "W": 0.01, "Zr": 0.02}, "lowest_empty_state_shares": {"O": 0.36, "Si": 0.0, "Hf": 0.01, "W": 0.53, "Zr": 0.09}, "threshold_shift_V": -0.044, "largest_force_left_eV_per_angstrom": 0.568, "dopants": {"W": {"effective_coordination_number": 4.3, "oxygen_bond_angstrom": 1.814, "share_of_its_oxygens_on_Si": 0.15, "share_of_its_oxygens_on_Hf": 0.19}, "Zr": {"effective_coordination_number": 5.23, "oxygen_bond_angstrom": 2.079, "share_of_its_oxygens_on_Si": 0.13, "share_of_its_oxygens_on_Hf": 0.37}}, "Si_O_Si_bridges": 44, "oxygens_on_one_Si": 8, "O_O_bonds": 0}, "structure_from_the_learned_potentials": {"cell_angstrom": [10.5, 10.5, 32.0], "elements": "O O O O O Si Si O Si Si Si O Si Si O O O Si O Si Si O O Si Si Si O O O O O Si O O O O O O O O Si O O O Si O O O O O O O O Si O O O Si Si O Si Si Si O Si O Si O O O O O Hf O O O Hf O Hf O O O O O O O Hf O O O Hf Hf O O O O Hf O O O O O O Hf Hf O Hf O Hf O O Hf O O Hf Hf O O Hf O Hf O Hf O Hf O Hf O O Hf O Hf O O Hf O O O O O O O Hf Hf O O O O O O O O O W O Zr O Zr W W O O W O O O W O O O Zr O Zr Zr W O O O O O O O O O Zr O", "tags": "101011000000111100101101001100010011001110100001010111001011010010110110211222221212112212212221212111111112222111222112211211122212121221211211111111111111111111111111111111111111111111", "positions_angstrom": [[10.418, 10.474, 12.735], [6.463, 9.793, 5.415], [6.583, 5.806, 19.188], [7.145, 3.904, 5.796], [9.154, 4.624, 13.427], [9.401, 0.707, 9.204], [5.062, 9.721, 6.253], [4.737, 3.018, 6.339], [2.286, 0.317, 6.333], [1.471, 7.931, 7.602], [6.609, 5.971, 8.688], [3.157, 4.156, 8.069], [0.966, 1.282, 12.65], [9.47, 3.678, 12.172], [1.217, 8.072, 9.15], [2.629, 3.224, 10.336], [5.326, 6.929, 8.314], [5.747, 4.28, 6.531], [6.442, 9.293, 14.506], [3.699, 2.698, 7.529], [0.591, 9.838, 11.349], [4.769, 4.484, 10.273], [3.79, 0.089, 5.697], [3.32, 1.666, 14.712], [8.681, 3.822, 6.364], [6.807, 9.943, 8.682], [10.046, 10.005, 10.091], [3.58, 8.247, 10.258], [4.597, 8.189, 6.143], [6.177, 4.528, 8.082], [0.676, 4.201, 8.708], [4.246, 2.916, 10.179], [8.748, 3.639, 7.984], [8.982, 10.395, 5.476], [0.24, 2.716, 12.457], [6.998, 5.79, 10.223], [1.889, 9.407, 7.044], [8.011, 6.479, 7.967], [9.835, 2.117, 9.838], [7.754, 0.621, 9.267], [2.151, 4.461, 9.357], [4.516, 2.015, 8.748], [3.803, 3.209, 14.518], [9.978, 0.842, 7.692], [9.97, 1.032, 6.076], [5.452, 10.163, 7.792], [8.366, 7.775, 5.653], [1.958, 1.414, 13.891], [2.732, 6.909, 7.349], [1.252, 8.338, 11.539], [0.962, 0.732, 5.468], [5.237, 6.876, 11.592], [4.96, 2.205, 11.44], [2.12, 7.551, 10.362], [9.45, 2.54, 5.717], [2.49, 1.681, 7.206], [6.153, 4.435, 12.409], [7.912, 9.303, 5.994], [5.039, 8.39, 10.974], [6.199, 9.04, 9.973], [9.066, 6.73, 6.708], [5.751, 5.398, 11.197], [4.341, 6.862, 7.004], [4.889, 5.607, 6.099], [5.544, 10.148, 13.489], [9.337, 5.275, 6.026], [9.768, 3.635, 9.277], [6.648, 5.137, 15.437], [0.046, 7.358, 7.038], [2.202, 5.907, 10.17], [9.524, 4.419, 10.707], [7.828, 9.237, 7.628], [9.482, 9.415, 25.045], [1.405, 5.9, 22.677], [1.025, 4.156, 20.819], [0.095, 0.665, 24.766], [6.814, 7.664, 26.136], [5.662, 2.415, 26.575], [4.223, 2.413, 25.056], [2.854, 9.406, 26.518], [9.204, 9.387, 22.889], [0.41, 5.915, 26.581], [1.423, 9.458, 22.606], [5.663, 5.918, 26.575], [4.108, 7.337, 18.297], [6.556, 2.292, 22.671], [6.814, 4.165, 26.141], [2.853, 5.91, 26.529], [3.917, 9.406, 22.982], [0.096, 4.163, 24.769], [9.48, 2.415, 25.048], [2.495, 7.648, 22.441], [2.817, 0.663, 24.57], [5.343, 4.163, 24.759], [2.854, 2.405, 26.534], [6.478, 7.867, 20.698], [9.481, 5.915, 25.044], [6.084, 4.027, 20.9], [0.411, 2.412, 26.585], [5.517, 2.701, 16.742], [8.777, 3.938, 21.112], [3.952, 7.69, 21.039], [3.92, 2.492, 22.635], [5.137, 2.142, 21.004], [10.41, 5.984, 21.115], [3.833, 4.567, 17.612], [10.418, 9.52, 21.149], [5.344, 7.661, 24.75], [4.225, 5.911, 25.055], [2.82, 7.651, 24.57], [8.101, 2.419, 26.513], [7.812, 7.694, 22.484], [10.092, 1.876, 16.372], [3.99, 5.811, 22.862], [1.562, 7.66, 26.155], [1.561, 4.16, 26.161], [8.07, 4.165, 24.556], [9.019, 7.816, 20.863], [5.267, 6.057, 20.954], [8.07, 0.669, 24.556], [6.811, 0.666, 26.139], [6.801, 2.23, 19.114], [2.466, 0.707, 22.403], [8.102, 9.416, 26.506], [2.514, 4.239, 22.41], [1.375, 2.463, 22.663], [7.753, 0.617, 22.482], [2.818, 4.153, 24.577], [0.412, 9.413, 26.582], [4.227, 9.411, 25.047], [9.148, 2.382, 22.961], [1.563, 0.661, 26.157], [1.025, 7.664, 20.913], [0.098, 7.666, 24.761], [7.501, 4.049, 22.588], [5.663, 9.415, 26.569], [8.102, 5.919, 26.508], [9.226, 6.013, 22.816], [8.072, 7.663, 24.554], [6.623, 9.346, 22.817], [6.646, 5.967, 22.469], [5.341, 0.665, 24.754], [10.331, 2.391, 21.216], [5.14, 9.371, 21.386], [4.81, 0.359, 18.208], [9.169, 5.71, 19.442], [8.164, 2.662, 11.998], [4.045, 9.059, 16.134], [9.598, 7.454, 17.678], [8.378, 4.0, 17.252], [0.012, 4.63, 16.151], [7.078, 8.311, 17.55], [3.811, 0.401, 20.904], [6.473, 2.504, 12.625], [6.582, 0.652, 12.694], [4.868, 4.439, 15.677], [3.006, 1.446, 16.292], [7.83, 8.864, 15.852], [6.18, 1.364, 17.653], [10.2, 3.271, 17.326], [4.452, 0.617, 14.197], [9.675, 2.838, 19.114], [0.175, 8.901, 17.552], [9.098, 0.687, 21.033], [4.865, 9.296, 12.298], [6.469, 2.736, 14.319], [2.669, 4.353, 18.925], [9.929, 9.501, 19.105], [1.689, 0.588, 11.316], [3.914, 6.254, 15.567], [2.805, 1.102, 18.182], [1.563, 7.81, 16.8], [7.837, 4.143, 19.285], [7.923, 7.365, 19.084], [3.416, 7.584, 16.727], [6.318, 0.49, 20.935], [1.543, 5.65, 18.714], [8.578, 7.173, 15.122], [3.515, 4.9, 20.544], [1.1, 0.76, 20.795], [1.551, 2.972, 18.105], [3.63, 2.562, 19.53], [1.682, 10.024, 18.091], [7.361, 0.469, 16.718], [8.632, 5.254, 15.267], [9.79, 9.68, 16.229]]}, "structure_after_r2SCAN": {"cell_angstrom": [10.5, 10.5, 32.0], "elements": "O O O O O Si Si O Si Si Si O Si Si O O O Si O Si Si O O Si Si Si O O O O O Si O O O O O O O O Si O O O Si O O O O O O O O Si O O O Si Si O Si Si Si O Si O Si O O O O O Hf O O O Hf O Hf O O O O O O O Hf O O O Hf Hf O O O O Hf O O O O O O Hf Hf O Hf O Hf O O Hf O O Hf Hf O O Hf O Hf O Hf O Hf O Hf O O Hf O Hf O O Hf O O O O O O O Hf Hf O O O O O O O O O W O Zr O Zr W W O O W O O O W O O O Zr O Zr Zr W O O O O O O O O O Zr O", "tags": "101011000000111100101101001100010011001110100001010111001011010010110110211222221212112212212221212111111112222111222112211211122212121221211211111111111111111111111111111111111111111111", "positions_angstrom": [[10.377, 10.36, 12.712], [6.463, 9.793, 5.415], [6.773, 5.418, 18.769], [7.145, 3.904, 5.796], [9.212, 4.479, 13.415], [9.406, 0.684, 9.2], [5.062, 9.721, 6.253], [4.737, 3.018, 6.339], [2.286, 0.317, 6.333], [1.471, 7.931, 7.602], [6.609, 5.971, 8.688], [3.157, 4.156, 8.069], [0.963, 1.138, 12.701], [9.508, 3.554, 12.159], [1.207, 8.051, 9.147], [2.623, 3.199, 10.331], [5.326, 6.929, 8.314], [5.747, 4.28, 6.531], [6.473, 9.095, 14.278], [3.699, 2.698, 7.529], [0.574, 9.759, 11.33], [4.768, 4.462, 10.277], [3.79, 0.089, 5.697], [3.3, 1.371, 14.807], [8.681, 3.822, 6.364], [6.807, 9.943, 8.682], [10.052, 9.967, 10.06], [3.568, 8.19, 10.192], [4.597, 8.189, 6.143], [6.177, 4.528, 8.082], [0.676, 4.201, 8.708], [4.237, 2.903, 10.169], [8.748, 3.639, 7.984], [8.982, 10.395, 5.476], [0.262, 2.578, 12.468], [7.005, 5.757, 10.216], [1.889, 9.407, 7.044], [8.011, 6.479, 7.967], [9.865, 2.09, 9.824], [7.755, 0.619, 9.271], [2.148, 4.44, 9.356], [4.516, 2.015, 8.748], [3.783, 2.907, 14.666], [9.978, 0.842, 7.692], [9.97, 1.032, 6.076], [5.452, 10.163, 7.792], [8.366, 7.775, 5.653], [1.926, 1.167, 13.97], [2.732, 6.909, 7.349], [1.243, 8.265, 11.538], [0.962, 0.732, 5.468], [5.237, 6.854, 11.556], [4.958, 2.171, 11.418], [2.107, 7.51, 10.35], [9.45, 2.54, 5.717], [2.49, 1.681, 7.206], [6.177, 4.383, 12.384], [7.912, 9.303, 5.994], [5.023, 8.349, 10.902], [6.207, 9.005, 9.94], [9.066, 6.73, 6.708], [5.759, 5.373, 11.189], [4.341, 6.862, 7.004], [4.889, 5.607, 6.099], [5.548, 10.04, 13.39], [9.337, 5.275, 6.026], [9.78, 3.608, 9.27], [6.891, 4.936, 15.526], [0.046, 7.358, 7.038], [2.193, 5.872, 10.177], [9.556, 4.353, 10.723], [7.828, 9.237, 7.628], [9.442, 8.979, 24.701], [1.36, 5.429, 22.376], [1.121, 3.732, 20.457], [0.055, 0.229, 24.422], [6.774, 7.229, 25.792], [5.622, 1.979, 26.231], [4.183, 1.977, 24.712], [2.814, 8.97, 26.174], [9.212, 8.969, 22.534], [0.37, 5.479, 26.237], [1.431, 9.044, 22.201], [5.623, 5.482, 26.231], [4.312, 6.806, 18.102], [6.636, 1.943, 22.311], [6.774, 3.73, 25.797], [2.813, 5.474, 26.185], [3.917, 9.01, 22.611], [0.056, 3.727, 24.425], [9.439, 1.979, 24.704], [2.558, 7.155, 22.098], [2.777, 0.227, 24.226], [5.303, 3.727, 24.416], [2.814, 1.97, 26.19], [6.583, 7.54, 20.245], [9.441, 5.479, 24.7], [6.153, 3.658, 20.51], [0.37, 1.976, 26.241], [5.607, 2.286, 16.582], [8.892, 3.596, 20.803], [4.05, 7.25, 20.734], [3.963, 2.036, 22.319], [5.24, 1.777, 20.719], [10.421, 5.517, 20.854], [4.007, 4.162, 17.441], [10.456, 9.021, 20.8], [5.304, 7.225, 24.406], [4.185, 5.475, 24.711], [2.78, 7.215, 24.226], [8.061, 1.983, 26.169], [7.784, 7.289, 22.145], [10.213, 1.46, 16.04], [3.885, 5.415, 22.601], [1.522, 7.224, 25.811], [1.521, 3.724, 25.817], [8.03, 3.729, 24.212], [9.1, 7.32, 20.628], [5.388, 5.703, 20.305], [8.03, 0.233, 24.212], [6.771, 0.23, 25.795], [6.932, 1.823, 18.894], [2.511, 0.256, 22.03], [8.061, 8.98, 26.162], [2.557, 3.826, 22.082], [1.411, 1.994, 22.276], [7.823, 0.218, 22.131], [2.778, 3.717, 24.233], [0.371, 8.977, 26.238], [4.187, 8.975, 24.703], [9.19, 1.909, 22.584], [1.523, 0.225, 25.813], [1.101, 7.168, 20.583], [0.058, 7.23, 24.417], [7.531, 3.749, 22.224], [5.623, 8.979, 26.225], [8.062, 5.483, 26.164], [9.138, 5.522, 22.525], [8.032, 7.227, 24.21], [6.628, 8.932, 22.478], [6.585, 5.614, 22.002], [5.301, 0.229, 24.41], [10.394, 1.948, 20.839], [5.188, 8.954, 21.026], [4.936, -0.06, 18.05], [9.339, 5.329, 19.067], [8.166, 2.574, 11.932], [4.283, 8.656, 16.004], [9.703, 6.819, 17.024], [8.564, 3.594, 16.978], [0.223, 4.209, 15.909], [7.27, 7.934, 17.186], [3.822, -0.058, 20.474], [6.475, 2.442, 12.56], [6.593, 0.599, 12.667], [5.108, 4.108, 15.561], [3.041, 0.935, 16.355], [7.945, 8.631, 15.505], [6.292, 0.944, 17.452], [10.365, 2.838, 17.017], [4.484, 0.423, 14.201], [9.751, 2.4, 18.816], [0.356, 8.28, 17.179], [9.195, 0.206, 20.656], [4.799, 9.292, 12.183], [6.475, 2.698, 14.26], [2.726, 3.936, 18.654], [9.902, 8.679, 18.729], [1.69, 0.49, 11.349], [4.17, 5.907, 15.321], [2.836, 0.548, 18.278], [1.772, 7.282, 16.401], [7.989, 3.742, 18.937], [8.186, 7.02, 18.686], [3.648, 7.159, 16.517], [6.361, 0.101, 20.64], [1.655, 5.249, 18.323], [8.615, 7.034, 14.621], [3.574, 4.549, 20.245], [1.216, 0.349, 20.288], [1.642, 2.516, 17.896], [3.699, 2.184, 19.33], [1.733, 9.38, 17.916], [7.509, 0.122, 16.483], [8.837, 5.21, 15.248], [10.056, 9.218, 15.929]]}, "run_times": ["melt and quench of 2 cells with the learned potential PET-MAD, 64 runs (186 atoms): 4,592 to 6,851 s each on 4 vCPUs (AMD EPYC).", "r²SCAN relaxation, 128 runs (186 atoms): 148 to 1,033 s each on 16 vCPUs (AMD EPYC, Intel Xeon).", "HSE06 single point, 4 runs (186 atoms): 611 to 1,264 s each on 16 vCPUs (AMD EPYC, Intel Xeon)."]}